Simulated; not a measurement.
{"formula": "FeNbO4", "space_group": "P2/c", "property": "phonon spectrum", "method": {"name": "harmonic phonons by finite displacements in r²SCAN+U", "program": "The DFT code for the forces and phonopy 4.13 for the interpolation, with our own scripts for the force constants and sums", "known_error": "In our tests of r²SCAN on magnetic insulators, mostly with a U, the highest optical frequency at Γ, without any longitudinal shift, was typically 1% from the measured one and at worst 35% (17 crystals), and the entropy, which lacks the spins' part, up to 22% too low (4)."}, "notes": ["The force constants are from frozen waves at 8 distinct wavevectors, on a superlattice that is at least 9 Å across.", "The LO–TO splitting is from Born charges and ε∞ found by perturbation theory with PBEsol+U, on the crystal as relaxed in PBEsol+U, with a U of 3.5 eV on Fe, so the longitudinal modes and the highest frequency are less sure than the rest.", "On a superlattice under 10 Å across the displacements may be off by 5% or more, since it has few of the long waves on which they rest.", "The sums over the modes are given whether or not the crystal survives to each temperature, and leave out anharmonicity, thermal expansion and the spins' part.", "An instability between the calculated wavevectors could be missed, as could a weak one to a uniform strain.", "The Debye temperature is that of a Debye spectrum with the same mean frequency, and can lie far from the usual one, which rests on the sound waves.", "The dispersion's lines are in the reciprocal axes of the conventional cell, and run from Γ up to the wave that doubles the primitive cell. A point with * is interpolated, which is least sure for the lowest branches, and can make a real mode imaginary. At ζ = 0 the longitudinal modes have their shift for that direction. On a superlattice under 10 Å across, a low mode with * can be off by half or more, as one was in our test of HfVGe.", "Wavevectors q are in the reciprocal axes of the conventional cell.", "The remaining notes are on the crystal's structure and ground state.", "In our tests on oxides, the gap in r²SCAN with a U missed measured ones by 0.5 eV on average, and was about as often too wide as too narrow.", "r²SCAN+U can choose the wrong magnetic order, or give one to a crystal that really has none."], "structure": {"cell": {"a": 4.667, "b": 5.631, "c": 4.994, "beta": 90.55}, "sites": [["Fe", "2e", 0, 0.1695, 0.25], ["Nb", "2f", 0.5, 0.684, 0.25], ["O", "4g", 0.2315, 0.1153, 0.917], ["O", "4g", 0.275, 0.3873, 0.4237]], "relaxed_in": "r²SCAN+U (U = 2.5 eV on Fe)", "starting_structure": "a measured one from the Crystallography Open Database"}, "values": {"has_imaginary_modes": false, "highest_frequency_cm-1": 822, "optical_frequencies_at_gamma_cm-1": [136, 150, 176, 209, 213, 220, 224, 232, 248, 254, 276, 283, 305, 320, 343, 347, 366, 366, 390, 415, 429, 452, 465, 476, 495, 523, 570, 589, 591, 610, 658, 751, 807], "frequencies_at_zone_boundary_cm-1": {"q = (0, 1/2, 0)": [69, 87, 131, 132, 175, 204, 206, 212, 214, 220, 243, 267, 267, 275, 304, 311, 330, 333, 373, 380, 390, 391, 405, 428, 438, 467, 499, 508, 538, 576, 588, 643, 655, 676, 789, 808], "q = (1/2, 0, 1/2)": [102, 102, 127, 127, 188, 188, 194, 194, 254, 254, 262, 262, 276, 276, 290, 290, 329, 329, 346, 346, 384, 384, 421, 421, 445, 445, 505, 505, 523, 523, 580, 580, 718, 718, 793, 793], "q = (1/2, 1/2, 0)": [103, 103, 144, 156, 172, 172, 209, 229, 238, 241, 252, 255, 271, 273, 286, 289, 320, 328, 340, 353, 378, 416, 422, 437, 440, 455, 461, 508, 546, 575, 591, 609, 637, 736, 794, 802], "q = (1/2, 0, 0)": [106, 122, 130, 141, 197, 198, 211, 230, 234, 236, 239, 246, 259, 264, 275, 296, 306, 336, 339, 345, 355, 417, 422, 440, 454, 458, 480, 501, 547, 568, 570, 593, 656, 775, 783, 822], "q = (0, 0, 1/2)": [106, 106, 132, 132, 162, 162, 214, 214, 226, 226, 241, 241, 291, 291, 317, 317, 322, 322, 355, 355, 367, 367, 420, 420, 457, 457, 504, 504, 546, 546, 597, 597, 739, 739, 778, 778], "q = (0, 1/2, 1/2)": [120, 120, 151, 151, 194, 194, 210, 210, 244, 244, 250, 250, 275, 275, 286, 286, 348, 348, 357, 357, 393, 393, 415, 415, 451, 451, 494, 494, 542, 542, 585, 585, 722, 722, 792, 792], "q = (1/2, 1/2, 1/2)": [123, 123, 141, 141, 154, 154, 168, 168, 251, 251, 276, 276, 286, 286, 295, 295, 346, 346, 366, 366, 391, 391, 404, 404, 467, 467, 476, 476, 517, 517, 600, 600, 709, 709, 781, 781]}, "dispersion_cm-1": {"(ζ, 0, 0)": {"ζ = 0": [0, 0, 0, 136, 150, 176, 211, 213, 224, 232, 248, 250, 276, 276, 283, 305, 320, 343, 366, 366, 381, 390, 415, 429, 465, 475, 495, 499, 523, 589, 591, 610, 658, 751, 771, 807], "ζ = 1/4*": [66, 79, 128, 139, 147, 197, 202, 217, 224, 231, 249, 250, 269, 287, 289, 301, 302, 327, 347, 362, 365, 414, 421, 422, 467, 475, 496, 499, 516, 560, 597, 621, 642, 766, 777, 814], "ζ = 1/2": [106, 122, 130, 141, 197, 198, 211, 230, 234, 236, 239, 246, 259, 264, 275, 296, 306, 336, 339, 345, 355, 417, 422, 440, 454, 458, 480, 501, 547, 568, 570, 593, 656, 775, 783, 822]}, "(0, ζ, 0)": {"ζ = 0": [0, 0, 0, 136, 150, 176, 209, 213, 220, 224, 232, 251, 254, 276, 305, 320, 337, 347, 366, 366, 373, 390, 415, 452, 465, 476, 487, 495, 570, 582, 589, 610, 658, 664, 780, 807], "ζ = 1/4*": [47, 55, 104, 133, 155, 173, 206, 213, 233, 237, 245, 254, 259, 264, 303, 321, 324, 349, 358, 371, 386, 387, 413, 444, 452, 470, 490, 502, 557, 573, 589, 631, 656, 670, 784, 808], "ζ = 1/2": [69, 87, 131, 132, 175, 204, 206, 212, 214, 220, 243, 267, 267, 275, 304, 311, 330, 333, 373, 380, 390, 391, 405, 428, 438, 467, 499, 508, 538, 576, 588, 643, 655, 676, 789, 808]}, "(0, 0, ζ)": {"ζ = 0": [0, 0, 0, 136, 150, 176, 213, 217, 222, 232, 232, 248, 276, 283, 305, 320, 327, 343, 366, 366, 370, 390, 415, 429, 465, 469, 495, 523, 538, 589, 591, 610, 658, 743, 751, 807], "ζ = 1/4*": [63, 70, 120, 155, 161, 164, 193, 199, 219, 220, 225, 279, 287, 289, 300, 310, 331, 345, 352, 356, 377, 380, 409, 431, 461, 472, 501, 503, 538, 564, 593, 606, 698, 746, 761, 798], "ζ = 1/2": [106, 106, 132, 132, 162, 162, 214, 214, 226, 226, 241, 241, 291, 291, 317, 317, 322, 322, 355, 355, 367, 367, 420, 420, 457, 457, 504, 504, 546, 546, 597, 597, 739, 739, 778, 778]}}, "density_of_states": {"bin_width_cm-1": 50, "percent_of_modes": [0, 2, 8, 7, 11, 12, 10, 9, 8, 8, 5, 6, 2, 2, 3, 5, 2]}, "mean_frequency_cm-1": 376, "mean_frequency_by_element_cm-1": {"Fe": 238, "Nb": 245, "O": 443}, "debye_temperature_of_the_mean_frequency_K": 721, "widest_gap_cm-1": 0, "zero_point_energy_meV_per_atom": 69.9, "vibrational_free_energy_meV_per_atom": {"50 K": 70, "100 K": 69, "200 K": 62, "298 K": 48, "600 K": -31, "1000 K": -191}, "vibrational_entropy_J_per_K_mol_atoms": {"50 K": 0.6, "100 K": 3.3, "200 K": 10.5, "298 K": 17.2, "600 K": 32.1, "1000 K": 44.2}, "isochoric_heat_capacity_J_per_K_mol_atoms": {"50 K": 1.8, "100 K": 6.6, "200 K": 14.6, "298 K": 18.8, "600 K": 23.0, "1000 K": 24.2}, "isochoric_specific_heat_at_298_K_J_per_g_K": 0.529, "mean_on_site_force_constant_N_per_m": {"Fe": 221, "Nb": 464, "O": 214}, "rms_displacement_along_one_axis_at_298_K_Å": {"Fe": 0.067, "Nb": 0.06, "O": 0.074}, "rms_displacement_along_one_axis_at_0_K_Å": {"Fe": 0.039, "Nb": 0.032, "O": 0.054}, "rms_displacement_by_axis_at_298_K_Å": {"Fe": {"a": 0.066, "b": 0.07, "c": 0.064}, "Nb": {"a": 0.062, "b": 0.061, "c": 0.057}, "O": {"a": 0.074, "b": 0.075, "c": 0.072}}}, "measured": ["The measured highest Raman-active phonon that isn't an LO mode is 818 cm⁻¹, by Raman scattering, on a polycrystal (Evaristo et al., Materials, 2022).", "A measured frequency includes anharmonicity, which a harmonic one leaves out, and a mode that the measurement doesn't see can lie higher.", "Measured: highest zone-centre phonon 818 cm⁻¹ (monoclinic, ordered wolframite type, powder, Raman)."], "ground_state": {"method": "r²SCAN+U", "program": "dft", "energy_above_hull_meV_per_atom": 0, "magnetic_order": "antiferromagnetic"}, "notes_on_the_results": {"notes": ["The optical frequencies at Γ are without the shift of the longitudinal modes, which takes none above the highest.", "The zone's boundary is listed only where a wave doubles the cell. The softest mode there has 61% of its kinetic energy on Nb, 28% on Fe and 12% on O, and moves the atoms mostly along a. Nb moves furthest.", "The spectrum has no gap wider than 6 cm⁻¹.", "The forces are those of its calculated antiferromagnetic order at 0 K."]}, "run_times": {"this_property": ["r²SCAN+U single point, 85 runs (spin-polarised): from 14 s (24 atoms, 64 k-points) to 95 s (48 atoms, 32 k-points) on 16 vCPUs (AMD EPYC), summing to 72 min.", "PBEsol+U single point (24 atoms, 36 k-points, spin-polarised): 18 s on 4 vCPUs (AMD EPYC).", "PBEsol+U single point (24 atoms, 150 k-points, spin-polarised): 21 s on 16 vCPUs (AMD EPYC).", "PBEsol+U relaxation (24 atoms, 36 k-points, spin-polarised, 5 steps): 13 s on 16 vCPUs (AMD EPYC).", "PBEsol+U single point with band energies, 3 runs (24 atoms, 150 k-points, spin-polarised): from 23 s (bands at 38 k-points) to 33 s (bands at 93 k-points) on 16 vCPUs (AMD EPYC), summing to 81 s.", "PBEsol+U DFPT permittivity and Born charges with their ground state (24 atoms, 75 k-points, 144-point k-mesh for the field's response in a reduced basis, spin-polarised): 5.1 min on 16 vCPUs (AMD EPYC).", "phonopy, phonon spectrum and thermal properties from given force constants (12 atoms): 4 s on 4 vCPUs (AMD EPYC).", "phonopy, phonon density of states from given force constants (12 atoms): 3 s on 4 vCPUs (AMD EPYC).", "phonopy, phonon dispersion from given force constants (12 atoms): 3 s on 4 vCPUs (AMD EPYC).", "Together these used 21 vCPU-hours."]}}